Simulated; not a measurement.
{"defect": "a vacancy of Se", "passivant": "F", "place": "1.6 Å into the monolayer WSe₂ from interface 1, monolayer WSe₂ under amorphous Al₂O₃", "stack": "amorphous Al₂O₃ on monolayer WSe₂", "series": ["the passivants of one Se vacancy (at Se30, a vacancy of Se) in a stack of amorphous Al₂O₃ on monolayer WSe₂, by the passivant"], "model": "The clean cell has 220 atoms and is 13.2 × 11.4 Å in the plane. It repeats 6 Å of monolayer WSe₂ and 13 Å of amorphous Al₂O₃, with no vacuum. The periodic stack alternates unstrained monolayer WSe₂ with amorphous Al₂O₃, whose outermost O atoms are 11 Å apart, across van der Waals gaps. The oxide's faces have 2.7 H atoms per nm², in six hydroxyl groups and one water molecule that is bound to Al. The oxide was melted and quenched alone, between flat walls, on the learned potential NEP89, and then annealed on the learned potential PET-MAD, while a restraint kept the film from polarising along the normal. This one was chosen from 8 that r²SCAN+rVV10 relaxed, by their energies, gaps, built-in fields and odd coordinations. r²SCAN+rVV10 aged it by keeping whichever of 126 local disturbances lowered it, and relaxed its atoms and its period. It is one model of many possible local structures.", "method": "Plane-wave PAW DFT in our DFT code, with waves that fade out about a cutoff of 510 eV and end at 561, the one k-point (¼, ¼, ¼) and 0.01 eV of Gaussian smearing. The meta-GGA r²SCAN and the screened hybrid HSE06 each relaxed all the atoms, at a fixed lattice. In this stack r²SCAN has rVV10 and HSE06 has D3(BJ), and the others have no dispersion. In the model that corrects for periodic images, the sheet has its bulk crystal's permittivities over one layer's spacing, and a further 0.6 Å of vacuum, with smoothed edges, parts it from the insulator on each side. That width was fitted to the far atoms' potentials in 58 charged states of such stacks with glasses, and in five with h-BN. The learned potential PET-MAD, which knows no charge, relaxed 48 starts of the bare defect and 42 with the passivant, and proposed their forms. Rough neutral single points, and then the relaxed states' orbitals, suggested which charges could be stable with the Fermi level between about -0.2 and 2.0 eV on HSE06's scale below. No charge past ±4 was tried, nor past ±2 in a cell that differs from the clean one only by an O atom or an added H. r²SCAN relaxed the likeliest forms, and any that were built by rule, with the charge +2, +1, 0, −1, −2, −3 or −4 when bare and +1, 0, −1, −2, −3 or −4 with the passivant. In each charge that the bare defect or the passivated one held, it also relaxed any new form among the lowest two that another learned potential found from those forms and 32 or more distortions. For the bare and the passivated defect that search had two rounds, whose starts and forms are counted together, repeats included. The second had more and other distortions, and handed up to twice as many forms to r²SCAN. Where the sheet had slid so far as to carry the defect to another site, a further start had it put back. HSE06 relaxed the lowest of them, and further starts. Each charge's lowest state was then solved again with a free spin and a search for lower electronic states. A charge counts only if it stays at the defect, and its periodic images are removed by this study's own solution of Komsa and Pasquarello's model for layered dielectrics. The single points are only of the charges that HSE06 holds. So small a cell can't show a shallow level. A layer's band edges are calculated apart, in the same functional on a k-mesh, and lined up by the potential at its inner atoms. They are the bulk material's, and lack a thin layer's confinement, though a monolayer's are those of the lone sheet. A crystal's have r²SCAN's shift from spin–orbit coupling, which nothing else has, and a glass's lie in the tails of its bands. No energy has vibrations or temperature.", "known_errors": "Against 10 measured activation energies of H₂'s reaction with dangling bonds and of the H's loss, with zero-point terms, HSE06 was 0.35 eV off on average (16% of their size). That missed our marks, but beat predicting no change between like cases. The others' mean misses were: HISS 0.36 eV (17%), r²SCAN 0.39 eV (18%). At the Si and Ge of a channel, its barriers counted from H₂ in the gas were on average 0.33 eV too low (21%), and its energies to free an H atom 0.48 eV too high (18%). Some of the measured barriers count from H₂ dissolved in the oxide, which could move that first error by 0.1 eV (6%) either way. Those are all in Si, SiGe, SiC or SiO₂, and no other material's, passivant's or step's energy was checked. r²SCAN's anharmonic X–H stretches were on average 2.6% from 12 measured ones, some of them on free surfaces. That failed our check, as it did no better between like cases than predicting no change. Against 10 measured levels of dangling bonds at Si and SiC under SiO₂, HSE06 was 0.58 eV off on average (28% of the gap). That failed our check, as it did no better between like cases than predicting no change. On Si its +1/0 levels were on average 0.31 eV too low (28%), and its 0/−1 levels 0.13 eV too high (12%). On SiC those of a C adatom over a second-layer C, which may not be the measured centre, were 2.01 eV too high (62%). Against 46 measured levels of main-group defects in bulk crystals, placed in the middle of such stacks' channels, HSE06 gave a value for 43, and was 0.13 eV off on average (7% of the gap). That missed our marks, but beat predicting no change between like cases. Against 24 measured levels of transition metals placed likewise, HSE06 was 0.18 eV off on average (13% of the gap). That passed our check. Against 9 measured levels in insulators, which are less surely assigned, HSE06 gave a value for 7, and was 0.54 eV off on average (8% of the insulator's calculated gap), mostly too low. That missed our marks, but beat predicting no change between like cases. Against 36 measured valence offsets at insulators, HSE06 was 0.73 eV off on average (36% of their size), mostly too low. That missed our marks, but beat predicting no change between like cases. HSE06's isotropic hyperfine couplings were a median of 22% from 9 measured ones. That missed our marks, but beat predicting no change between like cases. A 4×4 k-mesh moved r²SCAN's formation energies of seven defects by up to 0.03 eV (about 1%) in a stack on Si that is 12 Å wide, and a Si vacancy's by 0.18 eV (about 5%) in one of 11 Å. The search for forms had one round unless the method says two, and it can miss a lower one, above all in a glass. After one round, a harder search put some charge over 0.1 eV lower in r²SCAN in 18 of 70 random defects, by 0.55 eV on average (19% of those formation energies) and up to 1.3. After two, a third round did so in 8 of 50 others, by 0.47 eV on average (23% of those formation energies) and up to 1.0. A state with fewer than two unpaired electrons had our DFT code's light search for lower electronic states, and its standard one lowered none of 180 such states. In 139 defects, VASP's r²SCAN levels on the same structures differed by 0.02 eV on average (0.8% of the first layer's HSE06 gap). In 73 cases drawn at random, a wider search from another seed found a passivated form over 0.1 eV lower in r²SCAN for 21, by up to 3.44 eV (74% of its binding energy). In 69 cases, VASP's r²SCAN binding energy on the same structures differed by 0.03 eV on average (0.5%).", "notes": ["The lone interstitial: In HSE06's charge −1 it brings the new bonds Al98–O114, Al106–O156 and Al106–F221.", "At a level outside the gap of monolayer WSe₂, one of the two charges would in time give its carrier to those bands. It stays at the defect here, since this thin cell's gap is wider or its own atoms hold it.", "Bare: In HSE06's charge 0 and −2 the whole sheet has slid along the film, as only so small a cell allows. That is in its energy.", "With the passivant: In HSE06's charge −1 the whole sheet has slid along the film, as only so small a cell allows. That is in its energy."], "conventions": "Edges, levels and orbitals count from each functional's own valence edge of monolayer WSe₂, where that layer comes nearest to the bare defect, though a lone interstitial inside that layer counts from the edge at its own place. A built-in field makes that edge vary with depth, which moves any energy that changes the charge. A binding energy is what it takes to remove the passivant, and a reaction energy is negative where passivation gives energy off. An energy at an edge or at mid-gap has the Fermi level there in monolayer WSe₂, and each defect in its lowest held charge. Atoms keep their numbers in the clean stack, added ones follow those, and z runs across the layers. Each near atom is at its periodic image nearest the defect, so a bond may cross the cell's edge. An IAO charge is an atom's charge in our DFT code's intrinsic atomic orbitals.", "band_edges_eV": {"HSE06": {"monolayer WSe₂": {"valence": 0.0, "conduction": 1.75}, "amorphous Al₂O₃": {"valence": -2.43, "conduction": 3.01}}, "HISS": {"monolayer WSe₂": {"valence": 0.0, "conduction": 1.82}, "amorphous Al₂O₃": {"valence": -3.02, "conduction": 3.49}}, "TASK": {"monolayer WSe₂": {"valence": 0.0, "conduction": 1.49}, "amorphous Al₂O₃": {"valence": -1.91, "conduction": 4.21}}, "r²SCAN": {"monolayer WSe₂": {"valence": 0.0, "conduction": 1.41}, "amorphous Al₂O₃": {"valence": -1.77, "conduction": 2.53}}}, "binding_energy_eV": {"against a free F atom": {"with both in charge 0": {"HSE06": 4.15, "HISS": 4.18, "r²SCAN": 4.4}, "with both in charge −1": {"HSE06": 5.61, "HISS": 5.42, "r²SCAN": 5.96}, "with both in charge −2": {"HSE06": 6.03, "HISS": 6.02, "r²SCAN": 6.29}, "at the valence edge": {"HSE06": 4.95, "HISS": 4.89, "r²SCAN": 5.12}, "at mid-gap": {"HSE06": 5.25, "HISS": 5.17, "r²SCAN": 5.57}, "at the conduction edge": {"HSE06": 5.91, "HISS": 5.91, "r²SCAN": 6.06}}, "against interstitial F, as found at one place 0.1 Å into the amorphous Al₂O₃": {"at the valence edge, where HSE06 gives that the charge −1": {"HSE06": 1.45, "r²SCAN": 1.16}, "at mid-gap, where HSE06 gives that the charge −1": {"HSE06": 0.88, "r²SCAN": 0.92}, "at the conduction edge, where HSE06 gives that the charge −1": {"r²SCAN": 0.7}}}, "reaction_energy_at_mid-gap_eV": {"exchanging atoms with F₂ molecules": {"HSE06": -4.47, "HISS": -4.52, "r²SCAN": -4.71}, "from HF, giving off 1/2 H₂": {"HSE06": -1.57, "HISS": -1.48, "r²SCAN": -1.9}}, "effect on the gap of monolayer WSe₂": {"bare, it has a deep level in the gap; with the passivant, it has a deep level in the gap": ["HSE06", "HISS", "TASK", "r²SCAN"]}, "lowest_held_charges_as_the_Fermi_level_rises_through_that_gap": {"bare": {"HSE06": ["0", "−1"], "HISS": ["0", "−1"], "TASK": ["0", "−1"], "r²SCAN": ["0", "−1"]}, "passivated": {"HSE06": ["+1", "−1", "−2"], "HISS": ["+1", "−1", "−2"], "TASK": ["+1", "−1", "−2"], "r²SCAN": ["+1", "−1", "−2"]}}, "charge_transition_levels_eV": {"bare": {"0/−1": {"HSE06": 1.23, "HISS": 1.16, "TASK": 1.22, "r²SCAN": 1.09}, "−1/−2": {"HSE06": 1.86, "HISS": 1.93, "TASK": 1.87, "r²SCAN": 1.64}}, "passivated": {"+1/0, which are never the lowest together in HSE06": {"HSE06": 0.8, "HISS": 0.71, "TASK": 0.7, "r²SCAN": 0.71}, "+1/−1": {"HSE06": 0.29, "HISS": 0.32, "TASK": 0.18, "r²SCAN": 0.12}, "0/−1, which are never the lowest together in HSE06": {"HSE06": -0.22, "HISS": -0.08, "TASK": -0.35, "r²SCAN": -0.46}, "−1/−2": {"HSE06": 1.44, "HISS": 1.33, "TASK": 1.48, "r²SCAN": 1.31}, "−2/−3": {"HSE06": 2.04, "HISS": 2.13, "TASK": 1.99, "r²SCAN": 1.82}}}, "agreement_of_the_functionals": {"spread_of_the_binding_energy_at_mid-gap": "0.40 eV, or 8% of HSE06's binding energy", "all_give_the_reaction_with_the_elements_one_sign": true}, "bare_at_mid-gap_in_HSE06": [{"charge": "0", "net_spin_moment_mu_B": 0, "atoms": [{"atom": "W41", "bonds_angstrom": {"Se31": 2.496, "Se5": 2.498, "Se34": 2.514, "Se33": 2.53, "Se4": 2.534, "W29": 3.078, "W1": 3.091}, "iao_charge": 0.3, "iao_charge_in_the_clean_stack": 0.32}, {"atom": "W29", "bonds_angstrom": {"Se31": 2.493, "Se19": 2.513, "Se47": 2.518, "Se46": 2.525, "Se18": 2.528, "W41": 3.078, "W1": 3.089}, "iao_charge": 0.3, "iao_charge_in_the_clean_stack": 0.32}, {"atom": "W1", "bonds_angstrom": {"Se31": 2.495, "Se3": 2.51, "Se16": 2.516, "Se15": 2.522, "Se2": 2.526, "W29": 3.089, "W41": 3.091}, "iao_charge": 0.3, "iao_charge_in_the_clean_stack": 0.32}], "distances_across_the_defect_angstrom": {"W41–W29": 3.08, "W29–W1": 3.09, "W41–W1": 3.09}, "largest_move_of_a_host_atom_angstrom": {"within 5 Å": 0.59, "beyond": 0.6}, "localised_orbitals": [{"eV": 1.49, "spin": "both", "filling": 0.0, "share_on_the_near_atoms": 0.72, "largest_shares": {"W1": 0.27, "W41": 0.14, "W29": 0.14}}, {"eV": 1.56, "spin": "both", "filling": 0.0, "share_on_the_near_atoms": 0.71, "largest_shares": {"W29": 0.23, "W41": 0.22, "W1": 0.1}}], "included_correction_for_periodic_images_eV": 0.0}], "passivated_in_HSE06": [{"charge": "+1", "net_spin_moment_mu_B": 0, "atoms": [{"atom": "F221", "bonds_angstrom": {"W41": 2.227, "W29": 2.233, "W1": 2.236}, "bond_angles_degrees": [93.5, 93.6, 93.9], "iao_charge": -0.49}], "new_bonds_angstrom": {"W1–F221": 2.24, "W29–F221": 2.23, "W41–F221": 2.23}, "largest_move_of_a_host_atom_angstrom": {"within 5 Å": 0.34, "beyond": 0.71}, "localised_orbitals": [{"eV": 1.33, "spin": "both", "filling": 0.0, "share_on_the_near_atoms": 0.62, "largest_shares": {"W1": 0.17, "W41": 0.14, "W29": 0.11, "F221": 0.06}}], "included_correction_for_periodic_images_eV": 0.1}, {"charge": "0", "net_spin_moment_mu_B": 1, "atoms": [{"atom": "F221", "bonds_angstrom": {"W41": 2.147, "W29": 2.151}, "bond_angles_degrees": [96.4], "iao_charge": -0.51}, {"atom": "W1", "bonds_angstrom": {"Se3": 2.483, "Se16": 2.49, "Se31": 2.493, "Se15": 2.511, "Se2": 2.513}, "iao_charge": 0.36, "iao_charge_in_the_clean_stack": 0.32}], "new_bonds_angstrom": {"W29–F221": 2.15, "W41–F221": 2.15}, "largest_move_of_a_host_atom_angstrom": {"within 5 Å": 0.48, "beyond": 0.38}, "hirshfeld_spins": {"W1": 0.77}, "hyperfine_couplings_MHz": [{"atom": "F221", "isotope": "F-19", "isotropic": 459.3, "principal_values": [378.6, 380.6, 618.7]}, {"atom": "W1", "isotope": "W-183", "isotropic": 8.5, "principal_values": [-29.4, 2.2, 52.8]}, {"atom": "W29", "isotope": "W-183", "isotropic": -1.1, "principal_values": [-4.5, -0.5, 1.6]}, {"atom": "W48", "isotope": "W-183", "isotropic": 0.5, "principal_values": [-2.6, 0.3, 3.7]}], "localised_orbitals": [{"eV": 0.18, "spin": "up", "filling": 1.0, "share_on_the_near_atoms": 0.73, "largest_shares": {"W1": 0.44, "F221": 0.08}}], "included_correction_for_periodic_images_eV": 0.0}, {"charge": "−1", "net_spin_moment_mu_B": 0, "atoms": [{"atom": "F221", "bonds_angstrom": {"Al106": 1.666}, "iao_charge": -0.6}, {"atom": "Al106", "bonds_angstrom": {"F221": 1.666, "O147": 1.731, "O184": 1.779, "O116": 1.828}, "bond_angles_degrees": [84.7, 106.6, 108.3, 110.9, 116.2, 128.4], "iao_charge": 1.39, "iao_charge_in_the_clean_stack": 1.32}, {"atom": "O191", "bonds_angstrom": {"Al78": 1.786, "Al110": 1.829, "Al109": 1.875}, "bond_angles_degrees": [90.4, 109.7, 159.3], "iao_charge": -0.91, "iao_charge_in_the_clean_stack": -0.87}], "new_bonds_angstrom": {"Al106–F221": 1.67}, "broken_bonds_angstrom": {"Al106–O191": 2.89}, "largest_move_of_a_host_atom_angstrom": {"within 5 Å": 0.68, "beyond": 0.79}, "localised_orbitals": [{"eV": 1.77, "spin": "both", "filling": 0.0, "share_on_the_near_atoms": 0.64, "largest_shares": {"W1": 0.24, "W41": 0.16, "W29": 0.12}}, {"eV": 1.83, "spin": "both", "filling": 0.0, "share_on_the_near_atoms": 0.65, "largest_shares": {"W29": 0.21, "W41": 0.19, "W1": 0.12}}], "included_correction_for_periodic_images_eV": 0.08, "near_atoms_angstrom": {"F221": [-0.1, -0.19, 1.21], "W41": [-0.31, 1.47, -1.44], "W1": [1.23, -1.2, -1.44], "W29": [-1.84, -1.19, -1.48], "Se4": [1.28, 2.48, 0.26], "Al106": [0.05, -0.6, 2.82], "Se2": [2.91, -0.32, 0.24], "Se33": [-1.9, 2.47, 0.25], "Se31": [-0.29, -0.3, -3.21], "Se15": [1.3, -3.07, 0.25], "Se18": [-3.49, -0.31, 0.23], "Se46": [-1.92, -3.06, 0.22], "O184": [1.77, -0.45, 3.22], "O147": [-1.32, 0.05, 3.67], "O116": [-0.73, -2.22, 3.15], "W32": [-3.57, 1.59, -1.4], "W48": [-0.3, -4.07, -1.4], "Al109": [2.53, -1.85, 4.13], "Al78": [0.18, -2.9, 4.48], "O191": [1.09, -1.61, 5.31], "Al110": [1.54, -0.38, 6.59]}}, {"charge": "−2", "net_spin_moment_mu_B": 1, "atoms": [{"atom": "F221", "bonds_angstrom": {"Al106": 1.653}, "iao_charge": -0.6}, {"atom": "W1", "bonds_angstrom": {"Se16": 2.488, "Se3": 2.503, "Se31": 2.508, "Se15": 2.516, "Se2": 2.538, "W29": 3.135}, "iao_charge": 0.3, "iao_charge_in_the_clean_stack": 0.32}, {"atom": "W41", "bonds_angstrom": {"Se34": 2.481, "Se31": 2.504, "Se33": 2.516, "Se5": 2.528, "Se4": 2.559, "W29": 2.983}, "iao_charge": 0.31, "iao_charge_in_the_clean_stack": 0.32}, {"atom": "Al106", "bonds_angstrom": {"F221": 1.653, "O147": 1.734, "O184": 1.781, "O116": 1.831}, "bond_angles_degrees": [84.3, 106.5, 108.7, 112.0, 115.9, 128.0], "iao_charge": 1.39, "iao_charge_in_the_clean_stack": 1.32}, {"atom": "O191", "bonds_angstrom": {"Al78": 1.786, "Al110": 1.827, "Al109": 1.881}, "bond_angles_degrees": [90.3, 109.8, 159.5], "iao_charge": -0.91, "iao_charge_in_the_clean_stack": -0.87}], "new_bonds_angstrom": {"Al106–F221": 1.65}, "broken_bonds_angstrom": {"Al106–O191": 2.9}, "largest_move_of_a_host_atom_angstrom": {"beyond": 1.09}, "hirshfeld_spins": {"W1": 0.58, "W41": 0.35}, "hyperfine_couplings_MHz": [{"atom": "W29", "isotope": "W-183", "isotropic": -54.6, "principal_values": [-65.1, -52.6, -46.1]}, {"atom": "F221", "isotope": "F-19", "isotropic": 23.1, "principal_values": [1.7, 24.1, 43.5]}, {"atom": "W1", "isotope": "W-183", "isotropic": -7.4, "principal_values": [-42.8, 1.1, 19.5]}, {"atom": "W41", "isotope": "W-183", "isotropic": -14.9, "principal_values": [-37.4, -5.2, -2.2]}], "included_correction_for_periodic_images_eV": 0.27}, {"charge": "−3", "net_spin_moment_mu_B": 0, "atoms": [{"atom": "F221", "bonds_angstrom": {"Al106": 1.644}, "iao_charge": -0.6}, {"atom": "Al106", "bonds_angstrom": {"F221": 1.644, "O147": 1.737, "O184": 1.783, "O116": 1.832}, "bond_angles_degrees": [84.0, 107.6, 108.7, 111.9, 115.8, 127.1], "iao_charge": 1.4, "iao_charge_in_the_clean_stack": 1.32}, {"atom": "O191", "bonds_angstrom": {"Al78": 1.787, "Al110": 1.825, "Al109": 1.889}, "bond_angles_degrees": [90.1, 110.0, 159.6], "iao_charge": -0.91, "iao_charge_in_the_clean_stack": -0.87}], "new_bonds_angstrom": {"Al106–F221": 1.64}, "broken_bonds_angstrom": {"Al106–O191": 2.9}, "largest_move_of_a_host_atom_angstrom": {"within 5 Å": 0.7, "beyond": 1.17}, "localised_orbitals": [{"eV": 1.98, "spin": "both", "filling": 1.0, "share_on_the_near_atoms": 0.62, "largest_shares": {"W1": 0.28, "W41": 0.13, "W29": 0.09}}], "included_correction_for_periodic_images_eV": 0.54}], "higher_forms_with_the_passivant": {"charge −1": {"HSE06": [{"eV_higher": 0.15, "net_spin_moment_mu_B": 0, "new_bonds_angstrom": {"Al98–O114": 2.11, "Al106–O156": 1.85, "Al106–F221": 1.66}, "broken_bonds_angstrom": {"Al106–O116": 3.29, "Al106–O191": 3.15}}], "r²SCAN": [{"eV_higher": 0.14, "net_spin_moment_mu_B": 0, "new_bonds_angstrom": {"Al98–O114": 2.1, "Al106–O156": 1.86, "Al106–F221": 1.67}, "broken_bonds_angstrom": {"Al106–O116": 3.26, "Al106–O191": 3.15}}]}, "charge −2": {"HSE06": [{"eV_higher": 0.11, "net_spin_moment_mu_B": 1, "new_bonds_angstrom": {"Al87–O205": 2.05, "Al98–O114": 2.09, "Al106–O156": 1.85, "Al106–F221": 1.65}, "broken_bonds_angstrom": {"Al49–O164": 2.58, "Al106–O116": 3.34, "Al106–O191": 3.15, "Al110–O205": 2.58}}], "r²SCAN": [{"eV_higher": 0.06, "net_spin_moment_mu_B": 1, "new_bonds_angstrom": {"Al87–O205": 2.05, "Al98–O114": 2.09, "Al106–O156": 1.85, "Al106–F221": 1.66}, "broken_bonds_angstrom": {"Al49–O164": 2.6, "Al106–O116": 3.31, "Al106–O191": 3.14, "Al110–O205": 2.6}}]}, "charge −3": {"HSE06": [{"eV_higher": 0.05, "net_spin_moment_mu_B": 0, "new_bonds_angstrom": {"Al68–O122": 2.24, "Al87–O205": 2.05, "Al88–O153": 2.26, "Al98–O114": 2.07, "Al106–O156": 1.85, "Al106–F221": 1.65}, "broken_bonds_angstrom": {"Al49–O164": 2.58, "Al106–O116": 3.3, "Al106–O191": 3.14, "Al110–O205": 2.58}}]}}, "run_times": ["r²SCAN relaxation in our DFT code, 20 runs (219 to 220 atoms): 133 to 2,478 s each on 16 vCPUs (AMD EPYC, AMD EPYC 9755, Intel Xeon, Intel Xeon 6975P-C).", "search of the defect's forms with the learned potential PET-MAD, 6 runs (219 to 221 atoms): 137 to 463 s each on 16 vCPUs (AMD EPYC, Intel Xeon).", "r²SCAN single point with a search for lower states in our DFT code, 4 runs (219 to 220 atoms): 331 to 660 s each on 16 vCPUs (AMD EPYC, AMD EPYC 9755, Intel Xeon, Intel Xeon 6975P-C).", "r²SCAN rough single points on the proposed forms in our DFT code, 14 runs (219 to 221 atoms): 67 to 257 s each on 16 vCPUs (AMD EPYC, AMD EPYC 9755, Intel Xeon, Intel Xeon 6975P-C, Intel Xeon Platinum 8259CL).", "relaxations with a learned potential, and not DFT, 18 runs (219 to 221 atoms): 3 to 12 s each on one shared H100.", "r²SCAN relaxation in our DFT code, 51 runs (219 to 221 atoms): 14 to 81 s each on one H100.", "HSE06 relaxation in our DFT code (220 atoms): 34 s on one H200.", "HSE06 single point with a search for lower states in our DFT code (220 atoms): 45 s on one H200.", "HSE06 relaxation in our DFT code, 15 runs (219 to 221 atoms): 21 to 81 s each on one H100.", "HSE06 single point with a search for lower states in our DFT code, 9 runs (219 to 221 atoms): 40 to 60 s each on one H100.", "HISS single point with a search for lower states in our DFT code, 9 runs (219 to 220 atoms): 63 to 290 s each on one H100.", "TASK single point with a search for lower states in our DFT code, 8 runs (219 to 220 atoms): 16 to 25 s each on one H100.", "TASK single point with a search for lower states in our DFT code (220 atoms): 304 s on 16 vCPUs (AMD EPYC).", "r²SCAN single point with a search for lower states in our DFT code, 6 runs (220 to 221 atoms): 15 to 23 s each on one H100."]}